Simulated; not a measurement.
{"formula": "Ni2RhCu2", "space_group": "C2/m", "property": "electric field gradients and quadrupole couplings", "method": {"name": "r²SCAN", "program": "our DFT code", "known_error": "In our tests on 74 crystals, none a known magnet or with a U, 83 quadrupole couplings lay typically 10% from the measured ones, but small ones can be far off, and in four salts with nearly degenerate d orbitals Fe's Mössbauer splittings were mostly 1.6 to 3 times too large."}, "notes": ["The gradients are for atoms at rest. Vzz is the tensor's principal value of largest size. A coupling is the size of eQVzz/h, for the isotope's tabulated quadrupole moment Q (Stone, IAEA, INDC(NDS)-0833, 2021).", "The gradient at Ni is less sure than the known error says. In our repeats of gradients over 0.3 × 10²¹ V/m² that passed our other checks, our DFT code's and VASP's sizes differed by over a quarter at 17 of 48 sites of Ni and 12 of 44 of Ir, against 4% of all others.", "The gradients are those of the magnetic state, whose order, uneven filling of the orbitals or slight distortion can give a site a gradient or an asymmetry that the structure's symmetry forbids. Where it makes a site's atoms differ, the largest is given. An NQR line leaves out the hyperfine field of that order, which would split it.", "The remaining notes are on the crystal's structure and ground state.", "r²SCAN can give a metal moments that are too large, or that the real one lacks, and can choose the wrong order."], "caution": "Some of these results are doubtful; see the notes after them.", "structure": {"cell": {"a": 8.069, "b": 3.573, "c": 5.717, "beta": 135.07}, "sites": [["Ni", "4i", 0.397, 0, 0.1986], ["Rh", "2a", 0, 0, 0], ["Cu", "4i", 0.1952, 0, 0.5967]], "relaxed_in": "r²SCAN", "starting_structure": "a calculated one from the Alexandria database"}, "values": {"sites": {"Ni": {"Vzz_1e21_V_per_m2": -1.94, "asymmetry": 0.32, "isotope": "61Ni", "quadrupole_coupling_size_MHz": 7.6, "highest_NQR_line_MHz": 3.86}, "Rh": {"Vzz_1e21_V_per_m2": 2.28, "asymmetry": 0.81}, "Cu": {"Vzz_1e21_V_per_m2": 0.72, "asymmetry": 0.84, "Vzz_axis": "at 29° to its shortest bond (to Cu)", "isotope": "63Cu", "quadrupole_coupling_size_MHz": 3.81, "highest_NQR_line_MHz": 2.12}}}, "ground_state": {"method": "r²SCAN", "program": "our DFT code", "energy_above_hull_meV_per_atom": 62, "magnetic_order": "ferromagnetic"}, "notes_on_the_results": {"notes": ["By Löwdin's projections, Cu's d orbitals hold 9.73 electrons, and dxy + dx²−y² − (dxz + dyz)/2 − dz² is −0.02, with z along the axis of Vzz. These counts move charge from anions to cations, so they compare only between sites with like neighbours, and to about 0.03 electron. A positive imbalance makes Vzz more positive, but uneven p orbitals, which aren't counted, often outweigh it.", "At Ni and Rh, a coarser mesh of k-points may change the gradient by up to a quarter, or by 0.04 × 10²¹ V/m² where it is small.", "Where the asymmetry is near 1, Vzz's sign and axis say little."]}, "run_times": {"this_property": ["Our DFT code, r²SCAN single point with electric field gradients, 2 runs (5 atoms, spin-polarised): 72 s (3,072 k-points) and 2.5 min (6,912 k-points) on 16 vCPUs (AMD EPYC).", "Our DFT code, r²SCAN single point (5 atoms, 1,620 k-points, spin-polarised): 43 s on 16 vCPUs (AMD EPYC).", "Together these used 71 vCPU-minutes."]}}